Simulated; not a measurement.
{"film": "amorphous Ga–Zn oxide (Ga:Zn = 2:1)", "defect": "none", "method": "Plane-wave PAW DFT in VASP 6.6.1, with the potentials In_d, Ga_d_GW, Zn, O and H, at 450 eV, in a periodic amorphous cell of about 72 metal atoms, made self-consistent at the one k-point (¼, ¼, ¼). Each run begins with a rough one in PBEsol, which in a charged cell gives a BRMIX warning, as it starts from neutral atoms. Every run is a single point at a structure that r²SCAN relaxed in our DFT code, in a cell that a learned potential had quenched. The O K edge is the absorption of X-rays by one O's 1s electron, in the dipole approximation, as the mean of three polarisations. The cell is made self-consistent, without spin, with a whole 1s electron or half of one taken from that O and from the cell, in the meta-GGA r²SCAN or LAK. With that density held, the empty levels are found at four special k-points. A line's energy is its level, plus the cost in total energy of the whole hole in the same functional, plus one constant for each method, which puts crystalline ZnO's highest peak at 537.6 eV, the median of seven published spectra, which span 1.1 eV. Lines are Gaussians, 1 eV wide at half height, and there are no vibrations or excitations of a second electron. Everything is for 528 to 548 eV. The edge is where the cross-section first reaches 0.25 Mb, the mean energy is weighted by it, and a peak is a maximum that stands out by 3% of the highest. An initial-state shift is the depth of r²SCAN's 1s level with no hole, less the mean in the perfect cell. The O were drawn at random. In, Ga and Zn count as bonded to O within 2.65, 2.35 and 2.5 Å, and to H within 2.45, 2.2 and 2.25, and H to O within 1.3.", "film's_making": "The film is modelled by 8 cubic, periodic and stoichiometric cells of 168 atoms, with no surface and no hydrogen of their own. A learned potential cooled each from a melt, at 10 K/ps from 1,900 to 700 K, at no pressure. r²SCAN relaxed the cells to zero pressure, though a cube keeps a shear stress of about 1 GPa, and aged them: it put a vacancy (neutral, and +2) or a proton at each O, or a hydride beside each metal atom, relaxed, undid that and relaxed again, and kept any form that was over 0.04 eV lower with no O–O or metal–metal bond. A wider search can still find lower ones. A sputtered or ALD film isn't made so, and its structure may differ.", "known_errors": "At three sites in r²SCAN with a whole hole, a 3×3×3 mesh in place of the four k-points changed the cross-section by 1% on average, and moved the edge and peaks by at most 0.1 eV, though a faint peak can come or go. No larger cell was tried, and no second code has repeated a spectrum.", "lab_check": "Six measured peaks of crystalline β-Ga₂O₃, In₂O₃ and Mg(OH)₂ were compared with our nearest ones. On the scale that we had fixed beforehand, from the highest peaks of ZnO and MgO, r²SCAN's with a whole hole were 1.0 eV off on average, or 30% of the peaks' spacing, which misses our bar of 15%. That matched different peaks of MgO, so after seeing the spectra we set the scale here on ZnO alone. On it the miss is 0.5 eV (15%) with a whole hole in either functional, which is no fresh test. Half a hole does as well on the oxides, but gives no separate first peak in the hydroxide. The heights weren't checked, and we found no measured spectrum of a film like these or of a defect.", "series": "O K edges: perfect cells of amorphous Ga–Zn oxide (Ga:Zn = 2:1)", "cell": {"name": "cell 4", "atoms": "Ga48 Zn24 O96", "side_Å": 12.8, "film's_density_g/cm³": 5.08}, "atoms": [{"O": "atom 132", "neighbours_(and_how_many_O_each_metal_has)": "Ga at 1.85 Å (4 O), Ga at 1.85 Å (4 O), Zn at 2.02 Å (4 O)", "initial-state_shift_in_r²SCAN_eV": -0.03, "cross-section_in_Mb_at_every_0.5_eV_from_528_eV": {"r²SCAN, whole hole": "0.00 0.00 0.00 0.00 0.00 0.00 0.01 0.05 0.14 0.34 0.62 0.86 1.03 1.01 0.81 0.64 0.64 0.71 0.81 0.88 0.94 1.00 0.98 0.85 0.63 0.49 0.45 0.47 0.42 0.33 0.30 0.32 0.32 0.34 0.38 0.41 0.43 0.42 0.40 0.37 0.35"}, "peaks_in_eV_(and_Mb)": {"r²SCAN, whole hole": "534.2 (1.05), 538.7 (1.00), 546.2 (0.43)", "r²SCAN, half a hole": "534.3 (0.93), 539.1 (1.27), 546.0 (0.51)", "LAK, whole hole": "534.2 (1.01), 538.3 (0.95), 546.3 (0.41)"}, "edge_eV": {"r²SCAN, whole hole": 532.31, "r²SCAN, half a hole": 532.28, "LAK, whole hole": 532.27}, "mean_energy_eV": {"r²SCAN, whole hole": 538.8, "r²SCAN, half a hole": 539.2, "LAK, whole hole": 538.79}}, {"O": "atom 160", "neighbours_(and_how_many_O_each_metal_has)": "Ga at 1.82 Å (4 O), Ga at 1.84 Å (4 O), Zn at 2.05 Å (4 O)", "initial-state_shift_in_r²SCAN_eV": -0.18, "cross-section_in_Mb_at_every_0.5_eV_from_528_eV": {"r²SCAN, whole hole": "0.00 0.00 0.00 0.00 0.00 0.00 0.01 0.04 0.12 0.22 0.36 0.65 0.92 1.03 1.07 0.94 0.88 0.91 0.91 0.92 0.95 0.88 0.78 0.64 0.56 0.54 0.54 0.51 0.44 0.37 0.32 0.30 0.32 0.36 0.35 0.32 0.32 0.34 0.33 0.30 0.30"}, "peaks_in_eV_(and_Mb)": {"r²SCAN, whole hole": "534.9 (1.07), 537.9 (0.95), 544.6 (0.37)", "r²SCAN, half a hole": "538.4 (1.18), 544.2 (0.47)", "LAK, whole hole": "534.7 (1.05), 536.7 (0.92), 544.6 (0.37)"}, "edge_eV": {"r²SCAN, whole hole": 532.65, "r²SCAN, half a hole": 532.82, "LAK, whole hole": 532.58}, "mean_energy_eV": {"r²SCAN, whole hole": 538.67, "r²SCAN, half a hole": 539.16, "LAK, whole hole": 538.59}}, {"O": "atom 92", "neighbours_(and_how_many_O_each_metal_has)": "Ga at 1.88 Å (4 O), Zn at 2.01 Å (4 O), Zn at 2.03 Å (4 O), Zn at 2.03 Å (4 O)", "initial-state_shift_in_r²SCAN_eV": 0.41, "cross-section_in_Mb_at_every_0.5_eV_from_528_eV": {"r²SCAN, whole hole": "0.00 0.00 0.00 0.00 0.00 0.00 0.00 0.01 0.03 0.10 0.26 0.58 1.02 1.52 1.68 1.38 1.13 0.92 0.71 0.70 0.73 0.75 0.70 0.59 0.56 0.51 0.44 0.36 0.30 0.26 0.24 0.30 0.36 0.36 0.32 0.31 0.33 0.32 0.30 0.32 0.32"}, "peaks_in_eV_(and_Mb)": {"r²SCAN, whole hole": "534.9 (1.69), 538.5 (0.75), 544.2 (0.37)", "r²SCAN, half a hole": "535.7 (1.59), 538.5 (0.98), 543.9 (0.43)", "LAK, whole hole": "534.7 (1.65), 538.4 (0.71), 544.2 (0.36)"}, "edge_eV": {"r²SCAN, whole hole": 532.98, "r²SCAN, half a hole": 533.01, "LAK, whole hole": 532.88}, "mean_energy_eV": {"r²SCAN, whole hole": 538.37, "r²SCAN, half a hole": 538.75, "LAK, whole hole": 538.29}}, {"O": "atom 95", "neighbours_(and_how_many_O_each_metal_has)": "Ga at 1.92 Å (4 O), Zn at 1.94 Å (4 O), Zn at 2.00 Å (4 O), Zn at 2.16 Å (4 O)", "initial-state_shift_in_r²SCAN_eV": 0.38, "cross-section_in_Mb_at_every_0.5_eV_from_528_eV": {"r²SCAN, whole hole": "0.00 0.00 0.00 0.00 0.00 0.00 0.00 0.02 0.09 0.30 0.66 0.93 1.03 1.16 1.21 1.03 0.81 0.73 0.69 0.69 0.71 0.68 0.68 0.63 0.52 0.46 0.48 0.54 0.55 0.54 0.50 0.44 0.43 0.47 0.48 0.44 0.38 0.34 0.33 0.32 0.32"}, "peaks_in_eV_(and_Mb)": {"r²SCAN, whole hole": "534.8 (1.21), 537.9 (0.72), 541.8 (0.55), 544.8 (0.49)", "r²SCAN, half a hole": "534.9 (1.28), 539.0 (0.96), 541.5 (0.70), 544.7 (0.60)", "LAK, whole hole": "534.8 (1.18), 537.7 (0.70), 541.7 (0.54), 544.8 (0.47)"}, "edge_eV": {"r²SCAN, whole hole": 532.41, "r²SCAN, half a hole": 532.29, "LAK, whole hole": 532.28}, "mean_energy_eV": {"r²SCAN, whole hole": 538.78, "r²SCAN, half a hole": 539.13, "LAK, whole hole": 538.73}}, {"O": "atom 97", "neighbours_(and_how_many_O_each_metal_has)": "Ga at 1.84 Å (4 O), Ga at 1.87 Å (4 O), Ga at 1.95 Å (5 O)", "initial-state_shift_in_r²SCAN_eV": 0.08, "cross-section_in_Mb_at_every_0.5_eV_from_528_eV": {"r²SCAN, whole hole": "0.00 0.00 0.00 0.00 0.00 0.00 0.00 0.01 0.04 0.13 0.30 0.56 0.95 1.18 1.04 0.86 0.81 0.83 0.82 0.72 0.70 0.78 0.89 1.00 0.95 0.79 0.67 0.58 0.49 0.38 0.31 0.29 0.29 0.33 0.35 0.33 0.34 0.35 0.35 0.36 0.39"}, "peaks_in_eV_(and_Mb)": {"r²SCAN, whole hole": "534.5 (1.18), 539.6 (1.00)", "r²SCAN, half a hole": "534.7 (0.95), 536.5 (0.97), 539.8 (1.31), 544.5 (0.44)", "LAK, whole hole": "534.5 (1.15), 539.7 (0.95)"}, "edge_eV": {"r²SCAN, whole hole": 532.88, "r²SCAN, half a hole": 533.1, "LAK, whole hole": 532.85}, "mean_energy_eV": {"r²SCAN, whole hole": 538.97, "r²SCAN, half a hole": 539.48, "LAK, whole hole": 538.95}}, {"O": "atom 119", "neighbours_(and_how_many_O_each_metal_has)": "Ga at 1.87 Å (4 O), Ga at 1.88 Å (5 O), Zn at 1.96 Å (3 O)", "initial-state_shift_in_r²SCAN_eV": 0.22, "cross-section_in_Mb_at_every_0.5_eV_from_528_eV": {"r²SCAN, whole hole": "0.00 0.00 0.00 0.00 0.00 0.00 0.00 0.01 0.04 0.14 0.39 0.79 1.18 1.21 1.01 0.91 0.82 0.73 0.70 0.86 1.00 0.90 0.77 0.74 0.67 0.57 0.54 0.53 0.46 0.35 0.31 0.31 0.33 0.33 0.30 0.26 0.25 0.25 0.29 0.35 0.38"}, "peaks_in_eV_(and_Mb)": {"r²SCAN, whole hole": "534.2 (1.25), 538.0 (1.00)", "r²SCAN, half a hole": "535.2 (1.09), 538.1 (1.21), 544.0 (0.45)", "LAK, whole hole": "534.2 (1.19), 538.0 (0.95), 544.3 (0.34)"}, "edge_eV": {"r²SCAN, whole hole": 532.76, "r²SCAN, half a hole": 532.83, "LAK, whole hole": 532.65}, "mean_energy_eV": {"r²SCAN, whole hole": 538.58, "r²SCAN, half a hole": 539.04, "LAK, whole hole": 538.55}}, {"O": "atom 78", "neighbours_(and_how_many_O_each_metal_has)": "Ga at 1.84 Å (4 O), Ga at 1.85 Å (5 O), Zn at 2.09 Å (4 O)", "initial-state_shift_in_r²SCAN_eV": -0.27, "cross-section_in_Mb_at_every_0.5_eV_from_528_eV": {"r²SCAN, whole hole": "0.00 0.00 0.00 0.00 0.00 0.00 0.01 0.04 0.11 0.27 0.51 0.76 0.95 1.03 1.06 1.06 1.05 1.01 0.92 0.81 0.69 0.64 0.67 0.73 0.59 0.43 0.35 0.33 0.34 0.35 0.36 0.36 0.34 0.39 0.45 0.47 0.45 0.42 0.38 0.37 0.36"}, "peaks_in_eV_(and_Mb)": {"r²SCAN, whole hole": "535.2 (1.06), 539.4 (0.73), 545.5 (0.47)", "r²SCAN, half a hole": "536.9 (1.19), 539.4 (0.99), 545.3 (0.53)", "LAK, whole hole": "534.8 (1.06), 539.4 (0.70), 545.4 (0.46)"}, "edge_eV": {"r²SCAN, whole hole": 532.46, "r²SCAN, half a hole": 532.48, "LAK, whole hole": 532.42}, "mean_energy_eV": {"r²SCAN, whole hole": 538.74, "r²SCAN, half a hole": 539.15, "LAK, whole hole": 538.7}}, {"O": "atom 88", "neighbours_(and_how_many_O_each_metal_has)": "Ga at 1.81 Å (4 O), Ga at 1.91 Å (5 O), Zn at 1.99 Å (4 O)", "initial-state_shift_in_r²SCAN_eV": -0.24, "cross-section_in_Mb_at_every_0.5_eV_from_528_eV": {"r²SCAN, whole hole": "0.00 0.00 0.00 0.00 0.00 0.00 0.01 0.04 0.10 0.24 0.49 0.77 0.99 1.05 0.97 0.98 1.01 0.84 0.67 0.69 0.77 0.74 0.63 0.54 0.53 0.55 0.55 0.56 0.57 0.55 0.55 0.59 0.57 0.48 0.38 0.33 0.31 0.32 0.32 0.31 0.31"}, "peaks_in_eV_(and_Mb)": {"r²SCAN, whole hole": "534.4 (1.06), 535.8 (1.02), 538.1 (0.77), 543.7 (0.59)", "r²SCAN, half a hole": "535.7 (1.17), 538.3 (0.97), 542.1 (0.75), 543.7 (0.76)", "LAK, whole hole": "534.3 (1.01), 535.7 (0.99), 538.0 (0.75), 543.5 (0.57)"}, "edge_eV": {"r²SCAN, whole hole": 532.52, "r²SCAN, half a hole": 532.52, "LAK, whole hole": 532.42}, "mean_energy_eV": {"r²SCAN, whole hole": 538.91, "r²SCAN, half a hole": 539.38, "LAK, whole hole": 538.88}}], "mean_spectrum_of_those_atoms": {"cross-section_in_Mb_at_every_0.5_eV_from_528_eV": {"r²SCAN, whole hole": "0.00 0.00 0.00 0.00 0.00 0.00 0.01 0.03 0.08 0.22 0.45 0.74 1.01 1.15 1.10 0.97 0.89 0.84 0.78 0.78 0.81 0.80 0.76 0.72 0.63 0.54 0.50 0.48 0.45 0.39 0.36 0.36 0.37 0.38 0.38 0.36 0.35 0.34 0.34 0.34 0.34", "r²SCAN, half a hole": "0.00 0.00 0.00 0.00 0.00 0.00 0.01 0.05 0.11 0.22 0.36 0.55 0.77 0.94 1.05 1.08 1.05 0.97 0.93 0.93 0.96 0.98 0.99 0.96 0.86 0.75 0.70 0.65 0.58 0.51 0.47 0.46 0.48 0.47 0.44 0.43 0.42 0.40 0.40 0.39 0.39", "LAK, whole hole": "0.00 0.00 0.00 0.00 0.00 0.00 0.01 0.03 0.10 0.25 0.49 0.75 1.01 1.13 1.07 0.94 0.86 0.80 0.75 0.76 0.77 0.76 0.72 0.68 0.60 0.52 0.49 0.47 0.43 0.38 0.36 0.35 0.36 0.38 0.37 0.35 0.34 0.34 0.33 0.33 0.33"}, "peaks_in_eV_(and_Mb)": {"r²SCAN, whole hole": "534.6 (1.15), 538.1 (0.81)", "r²SCAN, half a hole": "535.4 (1.08), 539.0 (0.99)", "LAK, whole hole": "534.5 (1.13)"}, "edge_eV": {"r²SCAN, whole hole": 532.59, "r²SCAN, half a hole": 532.62, "LAK, whole hole": 532.5}, "mean_energy_eV": {"r²SCAN, whole hole": 538.73, "r²SCAN, half a hole": 539.16, "LAK, whole hole": 538.69}}, "run_times": ["r²SCAN ground state, with core levels and field gradients, in VASP (168 atoms): 762 s on 16 vCPUs (AMD EPYC).", "r²SCAN single point with a core hole, and its absorption at that density, in VASP, 8 runs (168 atoms): 1,542 to 2,269 s each on 16 vCPUs (AMD EPYC, Intel Xeon).", "r²SCAN single point with half a core hole, and its absorption at that density, in VASP, 8 runs (168 atoms): 1,398 to 2,354 s each on 16 vCPUs (AMD EPYC, Intel Xeon).", "LAK single point with a core hole, and its absorption at that density, in VASP, 8 runs (168 atoms): 1,595 to 2,588 s each on 16 vCPUs (AMD EPYC, Intel Xeon).", "LAK ground state, with core levels and field gradients, in VASP (168 atoms): 626 s on 16 vCPUs (AMD EPYC)."]}